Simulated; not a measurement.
{"formula": "FrHgI3", "space_group": "C2/m", "property": "electric field gradients and quadrupole couplings", "method": {"name": "r²SCAN+rVV10", "program": "dft", "known_error": "These runs use's own PAW data, which differ from the ground state's."}, "notes": ["The gradients are for atoms at rest. Vzz is the tensor's principal value of largest size. A coupling is the size of eQVzz/h, for the isotope's tabulated quadrupole moment Q (Stone, IAEA, INDC(NDS)-0833, 2021). A site's number counts its element's sites in the structure's order.", "Spin–orbit coupling is left out, which can move the gradients at and beside Hg and I. In our tests it moved some heavy elements' by next to nothing, and Bi's in Bi₂Se₃ by over half.", "We haven't compared a gradient at Fr and Hg with measurement, so the known error doesn't cover it.", "The remaining notes are on the crystal's structure and ground state.", "Nearly all the compounds of Fr from which the hull is built are copies of like elements' compounds, so a missing competing phase is likelier than usual.", "The gap of a halide in r²SCAN+rVV10 is typically 25 to 35% too narrow, by our tests.", "With spin–orbit coupling a gap in r²SCAN+rVV10 is usually too narrow, so it needn't be nearer the real one than the gap without."], "caution": "Some of these results are doubtful; see the notes after them.", "structure": {"cell": {"a": 13.074, "b": 11.399, "c": 6.142, "beta": 89.26}, "sites": [["Fr", "4i", 0.1842, 0, 0.766], ["Hg", "4g", 0, 0.3277, 0], ["I", "4i", 0.3873, 0, 0.2538], ["I", "8j", 0.1319, 0.2088, 0.2665]], "relaxed_in": "r²SCAN+rVV10", "starting_structure": "a guess, made by putting other elements into another crystal's structure, with its cell estimated from like compounds, by learned potentials and a fit to DFT's volumes"}, "values": {"sites": {"Fr": {"Vzz_1e21_V_per_m2": 9.81, "asymmetry": 0.53}, "Hg": {"Vzz_1e21_V_per_m2": -15.2, "asymmetry": 0.91, "Vzz_axis": "at 30° to its shortest bond (to I)", "isotope": "201Hg", "quadrupole_coupling_size_MHz": 143, "highest_NQR_line_MHz": 80.5}, "I1": {"Vzz_1e21_V_per_m2": -39.7, "asymmetry": 0.09, "isotope": "127I", "quadrupole_coupling_size_MHz": 660, "highest_NQR_line_MHz": 198}, "I2": {"Vzz_1e21_V_per_m2": 53.7, "asymmetry": 0.15, "isotope": "127I", "quadrupole_coupling_size_MHz": 893, "highest_NQR_line_MHz": 267}}}, "ground_state": {"method": "r²SCAN+rVV10", "program": "dft", "energy_above_hull_meV_per_atom": 7, "magnetic_order": "none"}, "notes_on_the_results": {"notes": ["Where the asymmetry is near 1, Vzz's sign and axis say little."]}, "run_times": {"this_property": ["r²SCAN+rVV10 single point with electric field gradients (10 atoms, 90 k-points): 30 s on 4 vCPUs (Intel Xeon)."]}}